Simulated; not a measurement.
{"formula": "KCoRhCl6", "space_group": "C2", "property": "electric field gradients and quadrupole couplings", "method": {"name": "r²SCAN+U+rVV10 (U = 2.3 eV on Co)", "program": "dft", "known_error": "In our tests on 74 crystals, none a known magnet or with a U, 83 quadrupole couplings lay typically 10% from the measured ones, but small ones can be far off, and in four salts with nearly degenerate d orbitals Fe's Mössbauer splittings were mostly 1.6 to 3 times too large."}, "notes": ["The gradients are for atoms at rest. Vzz is the tensor's principal value of largest size. A coupling is the size of eQVzz/h, for the isotope's tabulated quadrupole moment Q (Stone, IAEA, INDC(NDS)-0833, 2021). A site's number counts its element's sites in the structure's order.", "The gradients are those of the magnetic state, whose order, uneven filling of the orbitals or slight distortion can give a site a gradient or an asymmetry that the structure's symmetry forbids. Where it makes a site's atoms differ, the largest is given. An NQR line leaves out the hyperfine field of that order, which would split it.", "The remaining notes are on the crystal's structure and ground state.", "The crystal's structure is within 0.1 Å of space group P312.", "In our tests on five chlorides and bromides, the gap in r²SCAN with a U was up to 1.5 eV too narrow.", "r²SCAN+U+rVV10 can choose the wrong magnetic order, or give one to a crystal that really has none.", "With a U, an order of the d orbitals can distort a crystal far more than it really does."], "caution": "The crystal's structure or ground state is in some doubt; see the notes after the results.", "values": {"sites": {"K": {"Vzz_1e21_V_per_m2": -1.62, "asymmetry": 0.01, "isotope": "39K", "quadrupole_coupling_size_MHz": 2.36, "highest_NQR_line_MHz": 1.18}, "Co": {"Vzz_1e21_V_per_m2": 8.44, "asymmetry": 0.04, "isotope": "59Co", "quadrupole_coupling_size_MHz": 85.7, "highest_NQR_line_MHz": 18.4}, "Rh": {"Vzz_1e21_V_per_m2": 1.02, "asymmetry": 0.16}, "Cl1": {"Vzz_1e21_V_per_m2": 16.4, "asymmetry": 0.77, "Vzz_axis": "towards a neighbouring Rh", "isotope": "35Cl", "quadrupole_coupling_size_MHz": 32.3, "highest_NQR_line_MHz": 17.7}, "Cl2": {"Vzz_1e21_V_per_m2": 16.3, "asymmetry": 0.75, "Vzz_axis": "towards a neighbouring Rh", "isotope": "35Cl", "quadrupole_coupling_size_MHz": 32.2, "highest_NQR_line_MHz": 17.6}, "Cl3": {"Vzz_1e21_V_per_m2": 16.3, "asymmetry": 0.75, "Vzz_axis": "towards a neighbouring Rh", "isotope": "35Cl", "quadrupole_coupling_size_MHz": 32.2, "highest_NQR_line_MHz": 17.6}}}, "structure": {"cell": {"a": 6.164, "b": 10.738, "c": 6.897, "beta": 90.07}, "sites": [["K", "2a", 0, 0, 0], ["Co", "2b", 0, 0.667, 0.5], ["Rh", "2b", 0, 0.334, 0.5], ["Cl", "4c", 0.1338, 0.4946, 0.6971], ["Cl", "4c", 0.1714, 0.1844, 0.6962], ["Cl", "4c", 0.1885, 0.8225, 0.6946]], "relaxed_in": "r²SCAN+U+rVV10 (U = 2.3 eV on Co)", "starting_structure": "a calculated one from the Alexandria database"}, "ground_state": {"method": "r²SCAN+U+rVV10", "program": "dft", "energy_above_hull_meV_per_atom": 25, "magnetic_order": "ferromagnetic", "kind_of_order_is_decided_in_this_method": false}, "notes_on_the_results": {"notes": ["By Löwdin's projections, Cl1's p orbital along the axis of Vzz holds 1.64 electrons, and the two across it 1.92 each on average; Cl2's p orbital along the axis of Vzz holds 1.64 electrons, and the two across it 1.92 each on average; Cl3's p orbital along the axis of Vzz holds 1.64 electrons, and the two across it 1.92 each on average. These counts move charge from anions to cations, so they compare only between sites with like neighbours, and to about 0.03 electron. In our tests such counts followed large changes of a gradient, but not always those of about 10%.", "The remaining notes are on the crystal's structure and ground state.", "The crystal's relaxation began in space group P312 with 9 atoms in the primitive cell, and didn't keep that symmetry.", "The magnetic order is undecided, since the lowest states are too close to rank with confidence.", "The electrons with a U may settle in several states, and this is the lowest that a search found in this cell."]}, "run_times": {"this_property": ["r²SCAN+U+rVV10 single point with electric field gradients (9 atoms, 180 k-points, spin-polarised): 22 s on 16 vCPUs (AMD EPYC).", "r²SCAN+U+rVV10 single point (9 atoms, 180 k-points, spin-polarised): 18 s on 16 vCPUs (AMD EPYC).", "Together these used 11 vCPU-minutes."]}}